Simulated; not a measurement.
{"formula": "LaFeRhGe2", "space_group": "I-4m2", "property": "surface energy and work function", "of": {"face": "(1 0 1)", "terminations": ["half a plane of La, with Fe at 0.97 Å beneath it as cut", "half a plane of La, with Rh at 0.97 Å beneath it as cut"]}, "method": {"name": "r²SCAN on a slab", "program": "dft", "known_error": "In our r²SCAN tests on four faces of Fe and Ni, work functions were 0.25 to 1.0 eV too low, and Fe's mean surface energy matched measurement; other magnets' are untested."}, "notes": ["The slab was started in the crystal's magnetic order, and no other was tried at the face.", "The surface stress is rough: in our test on one face of a metal, it went from 0.8 to 1.9 N/m with the mesh and the thickness.", "The moments are sizes, for each element's outermost atoms, however deep those lie. Each is within a sphere whose radius is about 0.4 of its atom's shortest bond, so a change in that bond at the face changes the value by that alone.", "The cut leaves half of one plane on each side, and a face that ends in a whole plane can have very different values.", "The cut breaks 16.8 La–Ge (3.24 to 3.26 Å), 8.4 Fe–Rh (2.95 to 2.97 Å), 8.4 La–Fe (3.38 Å), 8.4 La–Rh (3.38 Å), 4.2 Fe–Ge (2.47 Å) and 4.2 Rh–Ge (2.47 Å) bonds per nm², for the two new faces together.", "The slab's two sides differ, so its energy and stress are their means, and any pair of numbers is in the order of the terminations.", "The slab is bare and stoichiometric. A learned potential (PET-OMat) chose its cut and starting positions, from which r²SCAN relaxed it, with its middle held. A reconstruction may have been missed, and no other thickness was tried.", "The remaining notes are on the crystal's structure and ground state.", "r²SCAN puts the magnetic metals Cr, Fe and Co too low in energy beside many of their compounds, so one that has been made can seem unstable, most of all where that element is among its competing phases.", "r²SCAN can give a metal moments that are too large, or that the real one lacks, and can choose the wrong order."], "caution": "The crystal's structure or ground state is in some doubt; see the notes after the results.", "values": {"mean_surface_energy_J_per_m2": 1.46, "work_function_eV": [2.79, 2.95], "mean_tensile_surface_stress_averaged_over_directions_N_per_m": 0.6, "outer_atoms_move_out_from_slab_middle_A": [{"La": -0.29}, {"La": -0.27}], "moment_within_spheres_of_topmost_atoms_μB": [{"Fe": 2.72}, {"Fe": {"least": 2.66, "greatest": 2.97}}], "their_moment_within_spheres_in_the_crystal_μB": [{"Fe": 2.9}, {"Fe": 2.9}]}, "structure": {"cell": {"a": 4.187, "c": 10.605}, "sites": [["La", "2a", 0, 0, 0], ["Fe", "2c", 0, 0.5, 0.25], ["Rh", "2d", 0, 0.5, 0.75], ["Ge", "4e", 0, 0, 0.3732]], "relaxed_in": "r²SCAN", "starting_structure": "a calculated one, made by putting other elements into a structure from the Materials Project or the Crystallography Open Database and relaxing it with the learned potential PET-OMat", "slab": {"atoms": 60, "thickness_A": 11.7, "surface_cell": {"a": 8.47, "b": 11.93, "gamma": 109.2}}}, "ground_state": {"method": "r²SCAN", "program": "dft", "energy_above_hull_meV_per_atom": 60, "magnetic_order": "antiferromagnetic"}, "notes_on_the_results": {"notes": ["Another cut of this face gives 1.41 J/m², as the mean of its two sides.", "The remaining notes are on the crystal's structure and ground state.", "In its magnetic order, a distortion strains the crystal by up to 0.3%, which is averaged out in the structure that is given."]}, "run_times": {"this_property": ["The learned potential PET-OMat, first guess at the structure, which DFT may not use (10 atoms): 10 s on 4 vCPUs (AMD EPYC).", "The learned potential PET-OMat, screening and relaxations of candidate slabs, 3 runs (at most 96 atoms): from 75 s (1 face) to 3.2 min (12 faces) on 16 vCPUs (AMD EPYC), summing to 7.1 min.", "r²SCAN relaxation in a fixed cell, 6 runs (spin-polarised, cell with vacuum): from 1.8 min (20 atoms, 49 k-points, 4 steps) to 18 min (60 atoms, 20 k-points, 7 steps) on 16 vCPUs, summing to 38 min.", "r²SCAN single point, 10 runs (spin-polarised): from 49 s (20 atoms, 100 k-points, cell with vacuum) to 13 min (60 atoms, 35 k-points, cell with vacuum) on 16 vCPUs, summing to 38 min.", "Together these used 22 vCPU-hours.", "These runs were for 6 cuts of its faces together."]}}